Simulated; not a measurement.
{"material": "Ta₅B₆ on Si(001)", "family": "metallic compounds on silicon and germanium", "design": {"semiconductor": "Si", "face": "(001)", "contact": "Ta5B6"}, "name": "Ta₅B₆ on Si(001)", "semiconductor": "Si", "semiconductor_face": "(001)", "contact": "Ta5B6", "contact_structure": "relaxed from COD 1511648", "contact_space_group": "Cmmm", "spin": "none, so any magnetic order is left out", "terminating_element": null, "segregated_element": null, "method": "Periodic cells of alternating semiconductor and contact, each with two interfaces and its own orientation of the contact, which takes the strain. The learned potential PET-MAD chose each cell's endings and arrangement. Our DFT code then relaxed all but the semiconductor's middle in r²SCAN (PAW, 480 eV). A barrier joins r²SCAN's Fermi level to the bulk's HSE06 band edges through the electrostatic potential in that middle, with spin–orbit coupling in the valence edge. It and the interface energy are means of the cell's two interfaces. The interface energy is against the bulk semiconductor and the strained contact, whose strain energy is the learned potential's, at the chemical potentials given, which are in the middle of any range that is left free, and against the pure element for any added atoms. That with no reservoir has each cell at the potentials that favour it least, of those that the two crystals allow. A relaxation has settled once its forces are under 0.12 eV/Å and the next step promises under 0.03 eV, or once they are under 0.35 eV/Å and two steps have gained under 0.03 eV.", "check_against_measurements": {"summary": "This method failed its comparison with measurements on such contacts. Against published barriers of 12 compound contacts on Si and Ge, half of them sputtered nitrides and most with one reading, it was 0.30 eV off (root mean square). The difference between two contacts was 0.36 eV off, which is worse than the 0.26 eV of predicting none, and had the right sign in only 7 of 18 pairs that differ by 0.2 eV or more. Three of the nitrides, including the worst miss, had an amorphous layer at the interface, which the calculation lacks, but it fails without them too. SiGe and interface energies are unchecked. So these values are this method's, and aren't known to be a real contact's.", "properties": {}}, "notes": ["with one cell, the barrier is that of the arrangement found, and another search could give a different one", "every interface is clean and at 0 K; the search lets the outer 3 to 4 Å of each crystal mix, which for a reactive metal can take up most or all of the contact, as that may be only 11 Å thick", "the search is short and can miss the lowest arrangement, and the barriers have no image lowering or band bending", "the k-mesh is shifted to leave out the zone's centre, so states at a band's very edge aren't sampled; a negative barrier means that the Fermi level lies in the band, and its size is rough", "VASP supplied the band edges' small steps from the k-mesh to the true extrema, and the spin–orbit shift"], "electron_barrier_eV": 0.49, "hole_barrier_eV": 0.62, "hse06_band_gap_eV": 1.12, "interface_energy_J_per_m2": 1.87, "interface_energy_with_no_reservoir_J_per_m2": 2.57, "values_are": "means over the cells", "cells_without_a_result": 0, "barrier_standard_error_eV": 0.14, "barrier_standard_error_is": "from the 0.14 eV by which such a contact's cells usually scatter", "chemical_potentials_against_the_elements_eV": {"Si": 0.0, "Ta": -0.93, "B": -0.78}, "cells": [{"contact_face": "(010)", "contact_strains_percent": [5.6, -1.4], "area_angstrom2": 118.4, "formula": "B66Si144Ta66", "electron_barrier_eV": 0.49, "hole_barrier_eV": 0.62, "interface_energy_J_per_m2": 1.87, "k_mesh": [4, 2, 1], "largest_force_eV_per_angstrom": 0.058, "relaxation_settled": true, "thickest_mixed_layer_angstrom": 0.0, "contact_atoms": 132, "contact_atoms_over_3.6_angstrom_from_the_semiconductors": 68, "structure_from_the_learned_potential": {"lattice_angstrom": [[-7.693, 0.0, 0.0], [-3.846, -15.386, 0.0], [-3.147, -5.904, 36.905]], "species": ["Ta", "Ta", "Ta", "Ta", "Ta", "Ta", "Ta", "Ta", "Ta", "Ta", "Ta", "B", "B", "B", "B", "B", "B", "B", "B", "B", "B", "B", "B", "B", "B", "B", "B", "B", "B", "B", "B", "B", "B", "Ta", "Ta", "Ta", "Ta", "Ta", "Ta", "Ta", "Ta", "Ta", "Ta", "Ta", "Si", "Si", "Si", "Si", "Si", "Si", "Si", "Si", "Si", "Si", "Si", "Si", "Si", "Si", "Si", "Si", "Si", "Si", "Si", "Si", "Si", "Si", "Si", "Si", "Si", "Si", "Si", "Si", "Si", "Si", "Si", "Si", "Si", "Si", "Si", "Si", "Si", "Si", "Si", "Si", "Si", "Si", "Si", "Si", "Si", "Si", "Si", "Si", "Si", "Si", "Si", "Si", "Si", "Si", "Si", "Si", "Si", "Si", "Si", "Si", "Si", "Si", "Si", "Si", "Si", "Si", "Si", "Si", "Si", "Si", "Si", "Si", "Si", "Si", "Si", "Si", "Si", "Si", "Si", "Si", "Si", "Si", "Si", "Si", "Si", "Si", "Si", "Si", "Si", "Si", "Si", "Si", "Si", "Si", "Si", "Si", "Si", "Si", "Si", "Si", "Si", "Si", "Si", "Si", "Si", "Si", "Si", "Si", "Si", "Si", "Si", "Si", "Si", "Si", "Si", "Si", "Si", "Si", "Si", "Si", "Si", "Si", "Si", "Si", "Si", "Si", "Si", "Si", "Si", "Si", "Si", "Si", "Si", "Si", "Si", "Si", "Si", "Si", "Si", "Si", "Si", "Si", "Si", "Si", "Ta", "Ta", "Ta", "Ta", "Ta", "Ta", "Ta", "Ta", "Ta", "Ta", "Ta", "B", "B", "B", "B", "B", "B", "B", "B", "B", "B", "B", "B", "B", "B", "B", "B", "B", "B", "B", "B", "B", "B", "Ta", "Ta", "Ta", "Ta", "Ta", "Ta", "Ta", "Ta", "Ta", "Ta", "Ta", "Ta", "Ta", "Ta", "Ta", "Ta", "Ta", "Ta", "Ta", "Ta", "Ta", "Ta", "B", "B", "B", "B", "B", "B", "B", "B", "B", "B", "B", "B", "B", "B", "B", "B", "B", "B", "B", "B", "B", "B", "Ta", "Ta", "Ta", "Ta", "Ta", "Ta", "Ta", "Ta", "Ta", "Ta", "Ta"], "cartesian_positions_angstrom": [[-4.704, -5.294, -15.623], [-6.104, -2.498, -15.61], [-1.548, -3.902, -15.607], [-2.941, -1.089, -15.606], [-3.315, -8.08, -15.598], [-9.61, -10.881, -15.595], [-5.07, -12.285, -15.596], [-8.21, -13.69, -15.595], [-7.87, -6.702, -15.593], [-6.464, -9.471, -15.588], [-11.352, -15.084, -15.592], [-0.658, -1.796, -14.895], [-4.181, -10.176, -14.888], [-3.815, -3.192, -14.892], [-10.507, -12.994, -14.884], [-7.001, -4.618, -14.88], [-7.343, -11.578, -14.868], [-2.434, -5.986, -14.871], [-5.224, -0.407, -14.874], [-5.593, -7.384, -14.863], [-5.932, -14.377, -14.863], [-8.738, -8.787, -14.852], [-4.504, -1.794, -13.948], [-3.506, -11.585, -13.927], [-4.862, -8.775, -13.92], [-9.798, -14.407, -13.921], [-1.356, -0.396, -13.917], [-6.654, -12.982, -13.911], [-7.678, -3.204, -13.905], [-8.032, -10.168, -13.905], [-3.118, -4.588, -13.91], [-9.443, -7.393, -13.901], [-6.283, -6.005, -13.888], [-5.43, -3.923, -13.179], [-2.17, -2.489, -13.153], [-5.718, -10.858, -13.13], [-9.002, -12.306, -13.123], [-4.011, -6.624, -13.084], [-2.648, -9.481, -13.079], [-6.804, -1.134, -13.064], [-7.477, -15.071, -13.059], [-8.537, -5.353, -13.032], [-4.377, -13.672, -13.018], [-7.164, -8.082, -13.013], [-4.483, -1.99, -11.828], [-7.986, -10.405, -11.782], [-9.741, -14.462, -11.789], [-4.944, -8.586, -11.788], [-6.706, -12.812, -11.766], [-1.377, -0.354, -11.763], [-1.888, -7.434, -11.75], [-3.229, -4.332, -11.746], [-7.526, -3.473, -11.721], [-3.484, -11.571, -11.68], [-7.765, -6.299, -10.478], [-3.848, -6.086, -10.372], [-3.837, -13.509, -10.315], [-7.707, -1.701, -10.265], [-3.794, -9.771, -10.164], [-7.623, -8.868, -10.08], [-7.614, -14.224, -10.048], [-3.888, -1.222, -9.754], [-5.811, -5.808, -9.038], [-1.922, -5.904, -8.962], [-9.591, -13.47, -8.914], [-9.558, -9.491, -8.832], [-5.749, -9.628, -8.826], [-5.691, -13.569, -8.809], [-1.883, -1.929, -8.799], [-5.877, -1.805, -8.718], [-5.806, -3.882, -7.578], [-9.566, -11.506, -7.568], [-1.933, -3.934, -7.576], [-5.725, -7.657, -7.513], [-5.802, -11.58, -7.508], [-1.937, -7.66, -7.411], [-1.85, -0.039, -7.389], [-9.666, -15.297, -7.389], [-3.837, 0.008, -6.11], [-7.7, -11.548, -6.125], [-7.662, -7.689, -6.128], [0.009, 0.013, -6.026], [-3.829, -11.54, -6.178], [-3.855, -7.677, -6.093], [-3.864, -3.865, -6.182], [-7.712, -3.869, -6.165], [-7.693, -13.462, -4.76], [-7.693, -9.616, -4.76], [-7.693, -5.77, -4.76], [-3.846, -13.462, -4.76], [-3.846, -9.616, -4.76], [-3.846, -5.77, -4.76], [-3.846, -1.923, -4.76], [-7.693, -1.923, -4.76], [-1.923, -1.923, -3.4], [-5.77, -13.462, -3.4], [-5.77, -9.616, -3.4], [-5.77, -1.923, -3.4], [-9.616, -13.462, -3.4], [-9.616, -9.616, -3.4], [-1.923, -5.77, -3.4], [-5.77, -5.77, -3.4], [-1.923, 0.0, -2.04], [-5.77, -11.539, -2.04], [-5.77, -7.693, -2.04], [-5.77, 0.0, -2.04], [-9.616, -11.539, -2.04], [-9.616, -7.693, -2.04], [-1.923, -3.846, -2.04], [-5.77, -3.846, -2.04], [-7.693, -3.846, -0.68], [0.0, 0.0, -0.68], [-3.846, -11.539, -0.68], [-3.846, -3.846, -0.68], [-3.846, 0.0, -0.68], [-7.693, -11.539, -0.68], [-7.693, -7.693, -0.68], [-3.846, -7.693, -0.68], [-7.693, -1.923, 0.68], [-3.846, -13.462, 0.68], [-3.846, -9.616, 0.68], [-3.846, -1.923, 0.68], [-7.693, -13.462, 0.68], [-7.693, -9.616, 0.68], [-7.693, -5.77, 0.68], [-3.846, -5.77, 0.68], [-5.77, -5.77, 2.04], [-5.77, -1.923, 2.04], [-9.616, -13.462, 2.04], [-1.923, -5.77, 2.04], [-1.923, -1.923, 2.04], [-5.77, -13.462, 2.04], [-5.77, -9.616, 2.04], [-9.616, -9.616, 2.04], [-5.77, -3.846, 3.4], [-5.77, 0.0, 3.4], [-9.616, -11.539, 3.4], [-1.923, -3.846, 3.4], [-1.923, 0.0, 3.4], [-5.77, -11.539, 3.4], [-5.77, -7.693, 3.4], [-9.616, -7.693, 3.4], [-3.846, -7.693, 4.76], [-3.846, -3.846, 4.76], [-3.846, 0.0, 4.76], [-7.693, -7.693, 4.76], [-7.693, -3.846, 4.76], [0.0, 0.0, 4.76], [-3.846, -11.539, 4.76], [-7.693, -11.539, 4.76], [-3.855, -5.75, 6.164], [-3.869, -1.933, 6.043], [-7.687, -13.468, 6.123], [-7.717, -5.774, 6.179], [-7.703, -1.919, 6.123], [-3.827, -13.455, 6.043], [-3.839, -9.636, 6.163], [-7.672, -9.613, 6.178], [-5.694, -13.422, 7.399], [-2.003, -1.97, 7.399], [-5.724, -1.903, 7.426], [-9.666, -13.492, 7.427], [-9.61, -9.689, 7.552], [-5.778, -5.706, 7.553], [-1.958, -5.812, 7.599], [-5.738, -9.582, 7.595], [-1.932, -0.004, 8.646], [-5.775, -0.007, 8.806], [-1.959, -3.794, 8.902], [-5.732, -11.599, 8.902], [-5.843, -3.719, 8.902], [-9.545, -11.675, 8.9], [-2.105, -7.8, 8.958], [-5.591, -7.597, 8.96], [-7.758, -0.743, 9.912], [-7.644, -14.653, 9.921], [-7.696, -7.702, 10.031], [-3.873, -3.549, 10.263], [-3.819, -11.833, 10.268], [-7.574, -12.212, 10.265], [-7.812, -3.184, 10.271], [-3.849, -7.7, 10.814], [-9.998, -10.432, 11.381], [-5.36, -4.967, 11.383], [-6.86, -9.381, 11.373], [-8.499, -6.015, 11.374], [-3.404, -0.927, 11.443], [-4.259, -14.474, 11.445], [-4.63, -9.767, 12.593], [-3.034, -5.63, 12.598], [-1.138, -1.445, 12.644], [-6.528, -13.957, 12.65], [-9.231, -8.367, 12.674], [-6.123, -7.031, 12.677], [-5.753, -0.004, 12.709], [-7.469, -4.137, 12.711], [-7.893, -11.262, 12.709], [-3.304, -12.553, 12.726], [-4.365, -2.847, 12.73], [-5.576, -11.892, 13.474], [-2.093, -3.508, 13.477], [-7.003, -9.109, 13.49], [-8.358, -6.29, 13.491], [-3.831, -7.699, 13.5], [-6.596, -2.08, 13.494], [-8.763, -13.317, 13.495], [-5.236, -4.921, 13.528], [-10.125, -10.477, 13.527], [-3.471, -0.69, 13.531], [-4.199, -14.711, 13.532], [-1.398, -4.898, 14.44], [-6.271, -10.501, 14.438], [-7.681, -7.699, 14.458], [-3.132, -9.085, 14.459], [-4.535, -6.313, 14.46], [-2.77, -2.11, 14.457], [-4.899, -13.29, 14.456], [-7.325, -0.712, 14.466], [-8.038, -14.687, 14.468], [-5.931, -3.497, 14.499], [-9.432, -11.901, 14.498], [-5.41, -8.405, 15.181], [-2.256, -6.993, 15.183], [-1.911, -0.007, 15.184], [-6.808, -5.605, 15.199], [-8.551, -9.792, 15.196], [-3.66, -4.216, 15.2], [-4.008, -11.182, 15.198], [-10.319, -14.004, 15.204], [-5.042, -1.394, 15.206], [-8.206, -2.798, 15.204], [-7.154, -12.6, 15.202], [-9.43, -11.896, 17.014], [-6.282, -10.498, 17.007], [-3.131, -9.094, 17.01], [-7.331, -0.707, 17.016], [-8.033, -14.693, 17.015], [-4.886, -13.292, 17.01], [-1.383, -4.9, 17.011], [-5.931, -3.502, 17.018], [-2.784, -2.107, 17.013], [-7.678, -7.698, 17.004], [-4.532, -6.303, 17.012], [-4.008, -11.196, 17.736], [-8.553, -9.797, 17.733], [-5.406, -8.399, 17.73], [-1.912, -0.007, 17.74], [-10.306, -13.995, 17.744], [-7.157, -12.596, 17.737], [-3.658, -4.203, 17.74], [-8.204, -2.804, 17.743], [-5.06, -1.405, 17.745], [-2.257, -6.999, 17.734], [-6.804, -5.601, 17.738], [-3.312, -12.596, 18.766], [-7.854, -11.196, 18.759], [-4.706, -9.797, 18.759], [-1.215, -1.405, 18.769], [-5.76, -0.006, 18.771], [-6.458, -13.994, 18.765], [-2.958, -5.602, 18.764], [-7.506, -4.202, 18.768], [-4.359, -2.803, 18.77], [-9.251, -8.399, 18.76], [-6.104, -7.001, 18.761], [-10.124, -10.499, 19.486], [-6.974, -9.097, 19.485], [-3.831, -7.7, 19.486], [-4.188, -14.692, 19.494], [-8.732, -13.291, 19.489], [-5.58, -11.895, 19.485], [-2.085, -3.502, 19.491], [-6.634, -2.101, 19.499], [-3.489, -0.704, 19.493], [-8.377, -6.301, 19.486], [-5.231, -4.9, 19.49]]}, "structure_relaxed_in_r2scan": {"lattice_angstrom": [[-7.693, 0.0, 0.0], [-3.846, -15.386, 0.0], [-3.142, -5.962, 36.938]], "species": ["Ta", "Ta", "Ta", "Ta", "Ta", "Ta", "Ta", "Ta", "Ta", "Ta", "Ta", "B", "B", "B", "B", "B", "B", "B", "B", "B", "B", "B", "B", "B", "B", "B", "B", "B", "B", "B", "B", "B", "B", "Ta", "Ta", "Ta", "Ta", "Ta", "Ta", "Ta", "Ta", "Ta", "Ta", "Ta", "Si", "Si", "Si", "Si", "Si", "Si", "Si", "Si", "Si", "Si", "Si", "Si", "Si", "Si", "Si", "Si", "Si", "Si", "Si", "Si", "Si", "Si", "Si", "Si", "Si", "Si", "Si", "Si", "Si", "Si", "Si", "Si", "Si", "Si", "Si", "Si", "Si", "Si", "Si", "Si", "Si", "Si", "Si", "Si", "Si", "Si", "Si", "Si", "Si", "Si", "Si", "Si", "Si", "Si", "Si", "Si", "Si", "Si", "Si", "Si", "Si", "Si", "Si", "Si", "Si", "Si", "Si", "Si", "Si", "Si", "Si", "Si", "Si", "Si", "Si", "Si", "Si", "Si", "Si", "Si", "Si", "Si", "Si", "Si", "Si", "Si", "Si", "Si", "Si", "Si", "Si", "Si", "Si", "Si", "Si", "Si", "Si", "Si", "Si", "Si", "Si", "Si", "Si", "Si", "Si", "Si", "Si", "Si", "Si", "Si", "Si", "Si", "Si", "Si", "Si", "Si", "Si", "Si", "Si", "Si", "Si", "Si", "Si", "Si", "Si", "Si", "Si", "Si", "Si", "Si", "Si", "Si", "Si", "Si", "Si", "Si", "Si", "Si", "Si", "Si", "Si", "Si", "Si", "Si", "Ta", "Ta", "Ta", "Ta", "Ta", "Ta", "Ta", "Ta", "Ta", "Ta", "Ta", "B", "B", "B", "B", "B", "B", "B", "B", "B", "B", "B", "B", "B", "B", "B", "B", "B", "B", "B", "B", "B", "B", "Ta", "Ta", "Ta", "Ta", "Ta", "Ta", "Ta", "Ta", "Ta", "Ta", "Ta", "Ta", "Ta", "Ta", "Ta", "Ta", "Ta", "Ta", "Ta", "Ta", "Ta", "Ta", "B", "B", "B", "B", "B", "B", "B", "B", "B", "B", "B", "B", "B", "B", "B", "B", "B", "B", "B", "B", "B", "B", "Ta", "Ta", "Ta", "Ta", "Ta", "Ta", "Ta", "Ta", "Ta", "Ta", "Ta"], "cartesian_positions_angstrom": [[-4.728, -5.238, -15.62], [-6.118, -2.442, -15.59], [-1.552, -3.837, -15.613], [-2.961, -1.03, -15.593], [-3.328, -8.025, -15.61], [-9.607, -10.822, -15.594], [-5.067, -12.228, -15.596], [-8.203, -13.628, -15.585], [-7.86, -6.64, -15.592], [-6.46, -9.416, -15.603], [-11.356, -15.026, -15.59], [-0.678, -1.738, -14.886], [-4.187, -10.115, -14.892], [-3.822, -3.134, -14.881], [-10.505, -12.932, -14.88], [-7.017, -4.567, -14.871], [-7.328, -11.511, -14.87], [-2.442, -5.931, -14.887], [-5.229, -0.346, -14.85], [-5.606, -7.321, -14.862], [-5.937, -14.317, -14.85], [-8.743, -8.727, -14.848], [-4.508, -1.739, -13.908], [-3.5, -11.519, -13.894], [-4.874, -8.706, -13.938], [-9.798, -14.342, -13.918], [-1.381, -0.333, -13.911], [-6.642, -12.909, -13.894], [-7.695, -3.158, -13.892], [-8.036, -10.102, -13.893], [-3.11, -4.534, -13.922], [-9.456, -7.333, -13.901], [-6.297, -5.948, -13.888], [-5.442, -3.877, -13.172], [-2.191, -2.42, -13.132], [-5.723, -10.779, -13.139], [-8.974, -12.248, -13.12], [-3.992, -6.56, -13.092], [-2.667, -9.403, -13.074], [-6.848, -1.077, -13.044], [-7.495, -14.971, -12.968], [-8.582, -5.317, -13.002], [-4.36, -13.63, -12.996], [-7.182, -8.022, -12.992], [-4.499, -1.992, -11.784], [-8.016, -10.347, -11.776], [-9.765, -14.388, -11.775], [-4.958, -8.508, -11.781], [-6.669, -12.722, -11.742], [-1.384, -0.314, -11.717], [-1.934, -7.399, -11.729], [-3.258, -4.316, -11.756], [-7.528, -3.405, -11.718], [-3.44, -11.574, -11.664], [-7.784, -6.278, -10.476], [-3.848, -6.064, -10.344], [-3.904, -13.52, -10.305], [-7.599, -1.637, -10.258], [-3.774, -9.751, -10.216], [-7.64, -8.884, -10.055], [-7.62, -14.326, -10.108], [-3.897, -1.288, -9.7], [-5.813, -5.823, -9.039], [-1.925, -5.902, -8.946], [-9.583, -13.493, -8.967], [-9.575, -9.519, -8.812], [-5.75, -9.671, -8.857], [-5.743, -13.609, -8.814], [-1.83, -1.94, -8.842], [-5.862, -1.867, -8.646], [-5.803, -3.931, -7.535], [-9.563, -11.547, -7.569], [-1.91, -3.93, -7.576], [-5.73, -7.692, -7.537], [-5.818, -11.612, -7.521], [-1.952, -7.667, -7.41], [-1.855, -0.072, -7.39], [-9.666, -15.297, -7.4], [-3.841, 0.006, -6.113], [-7.701, -11.55, -6.122], [-7.663, -7.695, -6.137], [0.009, 0.011, -6.033], [-3.836, -11.548, -6.189], [-3.873, -7.678, -6.094], [-3.847, -3.869, -6.174], [-7.709, -3.874, -6.147], [-7.693, -13.462, -4.76], [-7.693, -9.616, -4.76], [-7.693, -5.77, -4.76], [-3.846, -13.462, -4.76], [-3.846, -9.616, -4.76], [-3.846, -5.77, -4.76], [-3.846, -1.923, -4.76], [-7.693, -1.923, -4.76], [-1.923, -1.923, -3.4], [-5.77, -13.462, -3.4], [-5.77, -9.616, -3.4], [-5.77, -1.923, -3.4], [-9.616, -13.462, -3.4], [-9.616, -9.616, -3.4], [-1.923, -5.77, -3.4], [-5.77, -5.77, -3.4], [-1.923, 0.0, -2.04], [-5.77, -11.539, -2.04], [-5.77, -7.693, -2.04], [-5.77, 0.0, -2.04], [-9.616, -11.539, -2.04], [-9.616, -7.693, -2.04], [-1.923, -3.846, -2.04], [-5.77, -3.846, -2.04], [-7.693, -3.846, -0.68], [0.0, 0.0, -0.68], [-3.846, -11.539, -0.68], [-3.846, -3.846, -0.68], [-3.846, 0.0, -0.68], [-7.693, -11.539, -0.68], [-7.693, -7.693, -0.68], [-3.846, -7.693, -0.68], [-7.693, -1.923, 0.68], [-3.846, -13.462, 0.68], [-3.846, -9.616, 0.68], [-3.846, -1.923, 0.68], [-7.693, -13.462, 0.68], [-7.693, -9.616, 0.68], [-7.693, -5.77, 0.68], [-3.846, -5.77, 0.68], [-5.77, -5.77, 2.04], [-5.77, -1.923, 2.04], [-9.616, -13.462, 2.04], [-1.923, -5.77, 2.04], [-1.923, -1.923, 2.04], [-5.77, -13.462, 2.04], [-5.77, -9.616, 2.04], [-9.616, -9.616, 2.04], [-5.77, -3.846, 3.4], [-5.77, 0.0, 3.4], [-9.616, -11.539, 3.4], [-1.923, -3.846, 3.4], [-1.923, 0.0, 3.4], [-5.77, -11.539, 3.4], [-5.77, -7.693, 3.4], [-9.616, -7.693, 3.4], [-3.846, -7.693, 4.76], [-3.846, -3.846, 4.76], [-3.846, 0.0, 4.76], [-7.693, -7.693, 4.76], [-7.693, -3.846, 4.76], [0.0, 0.0, 4.76], [-3.846, -11.539, 4.76], [-7.693, -11.539, 4.76], [-3.854, -5.746, 6.162], [-3.864, -1.931, 6.04], [-7.671, -13.473, 6.113], [-7.736, -5.777, 6.172], [-7.714, -1.913, 6.112], [-3.827, -13.456, 6.04], [-3.836, -9.639, 6.162], [-7.646, -9.609, 6.172], [-5.688, -13.416, 7.409], [-2.003, -1.971, 7.408], [-5.736, -1.894, 7.4], [-9.649, -13.494, 7.402], [-9.588, -9.687, 7.523], [-5.793, -5.701, 7.522], [-1.967, -5.806, 7.614], [-5.722, -9.58, 7.614], [-1.924, -0.002, 8.652], [-5.77, -0.002, 8.789], [-1.966, -3.786, 8.93], [-5.72, -11.601, 8.93], [-5.876, -3.71, 8.849], [-9.504, -11.677, 8.851], [-2.107, -7.82, 8.96], [-5.574, -7.566, 8.96], [-7.75, -0.754, 9.918], [-7.639, -14.639, 9.925], [-7.687, -7.695, 10.028], [-3.952, -3.495, 10.214], [-3.734, -11.887, 10.221], [-7.588, -12.179, 10.299], [-7.79, -3.212, 10.3], [-3.838, -7.697, 10.797], [-10.044, -10.448, 11.425], [-5.319, -4.939, 11.426], [-6.873, -9.358, 11.411], [-8.496, -6.034, 11.416], [-3.43, -0.912, 11.452], [-4.244, -14.488, 11.454], [-4.637, -9.726, 12.631], [-3.041, -5.661, 12.633], [-1.172, -1.448, 12.67], [-6.508, -13.943, 12.667], [-9.255, -8.383, 12.744], [-6.119, -7.002, 12.74], [-5.762, -0.005, 12.739], [-7.442, -4.146, 12.719], [-7.924, -11.245, 12.716], [-3.322, -12.55, 12.744], [-4.354, -2.843, 12.748], [-5.578, -11.879, 13.506], [-2.096, -3.515, 13.51], [-7.013, -9.107, 13.528], [-8.354, -6.283, 13.531], [-3.836, -7.695, 13.55], [-6.582, -2.077, 13.513], [-8.788, -13.316, 13.506], [-5.228, -4.901, 13.577], [-10.143, -10.491, 13.571], [-3.462, -0.686, 13.548], [-4.214, -14.71, 13.548], [-1.392, -4.893, 14.478], [-6.28, -10.5, 14.473], [-7.684, -7.696, 14.498], [-3.142, -9.084, 14.494], [-4.532, -6.308, 14.495], [-2.775, -2.113, 14.487], [-4.9, -13.282, 14.482], [-7.325, -0.713, 14.485], [-8.044, -14.683, 14.481], [-5.918, -3.484, 14.536], [-9.449, -11.909, 14.529], [-5.421, -8.393, 15.228], [-2.252, -6.999, 15.232], [-1.912, -0.006, 15.216], [-6.802, -5.596, 15.242], [-8.562, -9.797, 15.235], [-3.637, -4.214, 15.24], [-4.039, -11.182, 15.235], [-10.326, -14.006, 15.233], [-5.039, -1.389, 15.238], [-8.207, -2.802, 15.221], [-7.158, -12.593, 15.215], [-9.445, -11.895, 17.038], [-6.286, -10.495, 17.038], [-3.134, -9.09, 17.042], [-7.339, -0.706, 17.038], [-8.033, -14.688, 17.031], [-4.898, -13.292, 17.038], [-1.383, -4.901, 17.046], [-5.929, -3.499, 17.048], [-2.779, -2.104, 17.041], [-7.68, -7.697, 17.036], [-4.535, -6.302, 17.045], [-4.014, -11.194, 17.762], [-8.556, -9.794, 17.767], [-5.411, -8.396, 17.766], [-1.915, -0.005, 17.764], [-10.311, -13.994, 17.766], [-7.165, -12.593, 17.763], [-3.658, -4.201, 17.776], [-8.204, -2.801, 17.77], [-5.058, -1.402, 17.766], [-2.258, -6.997, 17.776], [-6.806, -5.597, 17.776], [-3.32, -12.596, 18.801], [-7.862, -11.193, 18.794], [-4.711, -9.796, 18.796], [-1.214, -1.406, 18.8], [-5.761, -0.005, 18.796], [-6.465, -13.991, 18.797], [-2.961, -5.598, 18.806], [-7.504, -4.2, 18.807], [-4.358, -2.8, 18.804], [-9.255, -8.398, 18.805], [-6.107, -6.997, 18.803], [-10.133, -10.499, 19.524], [-6.981, -9.098, 19.535], [-3.837, -7.7, 19.537], [-4.191, -14.69, 19.53], [-8.735, -13.294, 19.522], [-5.588, -11.893, 19.526], [-2.085, -3.502, 19.537], [-6.636, -2.095, 19.54], [-3.489, -0.703, 19.526], [-8.38, -6.298, 19.536], [-5.232, -4.896, 19.54]]}}], "notes_on_the_results": {"notes": ["the search could add or remove atoms at the chemical potentials given, as if from a reservoir, and the interface energy includes what that gained; had the two crystals been their only source, with pure elements left over, the same cells would give 2.57 J/m², or less if those elements reacted in turn"]}, "run_times": ["structure search with the learned potential PET-MAD, 2 runs (240 to 276 atoms): 1,565 to 2,179 s each on 16 vCPUs (AMD EPYC).", "r²SCAN relaxation in our DFT code (276 atoms): 821 s on 16 vCPUs (AMD EPYC).", "r²SCAN single point in our DFT code (276 atoms): 376 s on 60 vCPUs (Intel Xeon)."]}